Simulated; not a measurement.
{"formula": "MgCoRhGa", "space_group": "F-43m", "property": "magnetic ordering temperature, exchange couplings and magnons", "method": {"name": "r²SCAN linear response, with a classical Monte Carlo", "program": "The DFT code and UppASD 6.0.2"}, "notes": ["The spins are turned slightly, with all the electrons free to relax, and the energy is mapped on E = −Σ J e·e over pairs of unit vectors, so a positive J favours parallel spins.", "The Curie–Weiss temperature is much rougher than an ordering temperature, and can have the wrong sign where couplings compete.", "A coupling's neighbours are the number of such pairs that an atom of its first site has, on average.", "The remaining notes are on the crystal's structure and ground state.", "r²SCAN puts the magnetic metals Cr, Fe and Co too low in energy beside many of their compounds, so one that has been made can seem unstable, most of all where that element is among its competing phases.", "r²SCAN can give a metal moments that are too large, or that the real one lacks, and can choose the wrong order."], "caution": "Some of these results are doubtful; see the notes after them.", "structure": {"cell": {"a": 5.993}, "sites": [["Mg", "4a", 0, 0, 0], ["Co", "4c", 0.25, 0.25, 0.25], ["Rh", "4d", 0.75, 0.75, 0.75], ["Ga", "4b", 0.5, 0.5, 0.5]], "relaxed_in": "r²SCAN", "starting_structure": "a calculated one from the Open Quantum Materials Database"}, "values": {"neel_temperature_K": 460, "mean_field_temperature_K": 585, "curie_weiss_temperature_K": -424, "model_keeps_the_order": true, "magnon_bandwidth_meV": 323, "fastest_magnon_speed_km_per_s": 190, "mean_spins_with_what_they_induce_μB": {"Co": 0.97}, "chief_couplings": [{"pair": "Co–Co", "distance_Å": 4.24, "neighbours": 6, "spins": "parallel", "J_meV": 0.9}, {"pair": "Co–Co", "distance_Å": 4.24, "neighbours": 6, "spins": "opposed", "J_meV": -0.1}, {"pair": "Co–Co", "distance_Å": 5.99, "neighbours": 6, "spins": "opposed", "J_meV": -22.3}, {"pair": "Co–Co", "distance_Å": 7.34, "neighbours": 18, "spins": "67% opposed", "J_meV": 0.5}, {"pair": "Co–Co", "distance_Å": 7.34, "neighbours": 6, "spins": "parallel", "J_meV": 0.0}, {"pair": "Co–Co", "distance_Å": 8.47, "neighbours": 6, "spins": "parallel", "J_meV": 1.3}, {"pair": "Co–Co", "distance_Å": 8.47, "neighbours": 6, "spins": "parallel", "J_meV": 0.5}, {"pair": "Co–Co", "distance_Å": 9.48, "neighbours": 12, "spins": "opposed", "J_meV": 0.6}, {"pair": "Co–Co", "distance_Å": 9.48, "neighbours": 12, "spins": "parallel", "J_meV": 0.3}, {"pair": "Co–Co", "distance_Å": 11.21, "neighbours": 24, "spins": "half opposed", "J_meV": -0.23}, {"pair": "Co–Co", "distance_Å": 11.21, "neighbours": 24, "spins": "half opposed", "J_meV": -0.1}]}, "ground_state": {"method": "r²SCAN", "program": "dft", "energy_above_hull_meV_per_atom": 82, "magnetic_order": "antiferromagnetic"}, "notes_on_the_results": {"notes": ["In this calculation it is a metal.", "All of one atom's couplings add up to: Co +148 meV. In such a sum each counts as positive where it favours this order. The model fades them out between 12 and 24 Å, and each sum is of the faded ones, though the chief couplings are given whole. In the model, parallel spins lie 130 meV per spin above this order, with the structure held.", "In the model this order is stable against every small turn, so no spiral, canting or other order lies lower. But the DFT code, with all the couplings that its k-mesh gives and none faded out, warned that the order is unstable. So it is doubtful that the order holds, though the model keeps it.", "Moments this small change their size as they turn, which the model leaves out, so the temperatures may be wrong by a factor of two or more.", "The magnons are from linear spin-wave theory without anisotropy. The higher magnons would be broadened by the electrons' spin flips. The model holds these small moments at a fixed size, so its magnons may be far off.", "The response is on a k-mesh of 864 points, with a smearing of 0.1 eV.", "A metal's distant couplings converge slowly. In our test on 142 metals of up to 16 atoms, by the force theorem, a k-mesh 1.5 times as fine, with the couplings faded out by 36 Å, changed the mean-field temperature by a median 1%. It changed those stiffnesses and magnon speeds that we would give as values by a median 3%, and one in ten by over 14%, and it reversed the order's stability against small turns in 9 of the metals."]}, "run_times": {"this_property": ["r²SCAN single point (8 atoms, 196 k-points, spin-polarised, light settings): 21 s on 4 vCPUs (Intel Xeon).", "r²SCAN single point with exchange couplings (8 atoms, 864 k-points, spin-polarised): 4.6 min on 8 vCPUs (Intel Xeon).", "UppASD, classical Heisenberg Monte Carlo temperature scan with the model's ground state and spin waves (2 spins and 1,060 couplings per cell, supercells of some thousands of spins): 8.2 min on 2 vCPUs (AMD EPYC).", "Together these used 55 vCPU-minutes."]}}